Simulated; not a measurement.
{"formula": "HfNb3O6", "space_group": "R-3", "property": "point defect", "of": {"defect": "S on O's site", "site": ["O", "18f", 0.0222, 0.204, 0.6726]}, "method": {"name": "HSE06 supercell at one k-point, with the atoms held where r²SCAN left them after a search in PBEsol, and corrected for its size", "program": "VASP 6.6.1, with our DFT code for the band gap and the permittivities, and pydefect 0.10.1 for the correction", "known_error": "This sort of defect wasn't checked systematically, but donors' levels deeper than 0.1 eV were 0.3 eV from measured ones on average, and anion vacancies' 0.5 eV."}, "notes": ["VASP then ran HSE06 on three of the defect's structures and on the perfect cell, with the atoms held. Those are the states that were stable in r²SCAN or might become so, and the hybrid hasn't tested any other charge. The valence-band top is the perfect cell's highest level, moved by r²SCAN's step from its k-point to the true top, and the gap of 2.0 eV is HSE06's by our DFT code. These values leave out spin–orbit coupling, which hardly changes the ground state's gap.", "An electron that might trap itself beside it wasn't sought. Only the nearest neighbours are listed, so longer bonds may be left out.", "The remaining notes are on the crystal's structure and ground state.", "The gap in r²SCAN is typically 20 to 30% too narrow, by our tests."], "caution": "Some of these results are doubtful; see the notes after them.", "structure": {"cell": {"a": 8.152, "c": 14.552}, "sites": [["Hf", "6c", 0, 0, 0.2246], ["Nb", "18f", 0.0212, 0.21, 0.4226], ["O", "18f", 0.0222, 0.204, 0.6726], ["O", "18f", 0.0818, 0.5044, 0.8305]], "relaxed_in": "r²SCAN", "starting_structure": "a guess, made by putting other elements into another crystal's structure, and relaxing or resizing it with learned potentials"}, "values": {"host_band_gap_eV": 2.0, "stable_charges": null, "transition_levels": [{"charges": "0/-1", "above_valence_band_eV": null, "below_conduction_band_eV": null}]}, "ground_state": {"method": "r²SCAN", "program": "our DFT code", "energy_above_hull_meV_per_atom": 0, "magnetic_order": "none"}, "notes_on_the_results": {"notes": ["Charges from +2 to −2 were calculated, in a supercell of 80 atoms whose images lie 10.6 Å apart. There, at one k-point, VASP relaxed 14 defect structures with PBEsol, and then, with r²SCAN, the best at each charge that the defect held. A relaxation stops, often at its first step in the second functional, once it is predicted to gain under 4 meV more in the first or 8 meV in the second, and that gain is counted. One that runs out of steps may have up to 50 meV left. The size correction (after Kumagai and Oba) uses a static permittivity of 12.9 to 13.1 by axis. Of two sites it is on the one that is lowest at a charge of 0, by 0.65 eV in PBEsol. Its other charges were started only there, and on another site its levels may differ.", "The study in r²SCAN has these doubts. At a charge of −1, but for the move of the conduction-band bottom to HSE06's, electrons are bound hardly more deeply than in the perfect crystal, if at all, and may lie on the host. So that charge isn't counted. Whether a charge more negative than 0 is stable isn't known, since that turns on an energy that this method can't give. The hybrid ran only on its structures, so a level beside a charge of −1 isn't settled here either.", "As the Fermi level rises through the gap, the defect's charge seems to go from 0 to −1. (0/−1) isn't settled, and came out 1.73 eV above the valence-band top and 0.27 eV below the conduction-band bottom. No positive state was found to be stable in the gap.", "Counting from the valence-band top, the study from r²SCAN's energies, in the same gap, has (0/−1) at 1.56 eV. Not all of that study's levels are settled.", "At a charge of 0, it has 3 Nb at 2.34 to 2.58 Å and 1 Hf at 2.61 Å, where O had 3 Nb at 2.11 to 2.30 Å and 1 Hf at 2.18 Å, and lies 0.6 Å off the site. At a charge of −1, with one unpaired electron and 44% of the atoms' spin on two Nb, it has 3 Nb at 2.35 to 2.62 Å and 1 Hf at 2.61 Å, where O had 3 Nb at 2.11 to 2.30 Å and 1 Hf at 2.18 Å, and lies 0.7 Å off the site."]}, "run_times": {"this_property": ["Our DFT code, r²SCAN single point (20 atoms, 50 k-points): 10 s on 4 vCPUs (Intel Xeon).", "Our DFT code, HSE06 single point with band energies (20 atoms, 4×4×4 k-mesh, bands at 1 k-point): 80 s on 16 vCPUs (Intel Xeon).", "Our DFT code, r²SCAN single point with band energies (20 atoms, 81 k-points, bands at 4 k-points): 19 s on 4 vCPUs (Intel Xeon).", "Our DFT code, r²SCAN DFPT Γ-point phonons, permittivity and Born charges with their ground state (20 atoms, 80 k-points, 6×6×6 k-mesh for the field's response in a reduced basis): 13 min on 16 vCPUs (Intel Xeon).", "pydefect, finite-size charge corrections, 16 runs: 2 to 3 s each on 4 vCPUs (Intel Xeon), summing to 34 s.", "Its runs, timed or not, include those on the perfect crystal, and the semilocal search for the defect's structures."]}}